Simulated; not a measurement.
{"formula": "BaTiO3", "space_group": "Amm2", "property": "point defect", "of": {"defect": "Al on Ti's site"}, "method": {"name": "r²SCAN supercell at one k-point, searched from several starting structures in PBEsol, relaxed in VASP, given its energies by single points in our DFT code, corrected for its size, and set against HSE06's band edges, with VASP's changes of energy in a larger supercell of 130 atoms", "program": "VASP 6.6.1 for the supercells' structures, with our DFT code for their energies, our DFT code for the band edges and the permittivity, and pydefect 0.10.1 for the correction", "known_error": "Twenty-four acceptors' levels were 0.26 eV from measured ones on average, and mostly too deep; formation energies were 0.5 eV off for Schottky and Frenkel pairs, nearly all in halides, and a like calculation of neutral oxygen vacancies was 0.8 eV off; those tests had no larger supercell, with which 21 acceptors' error fell from 0.22 to 0.16 eV. All those tests but the oxygen vacancies' had VASP's energies for the supercells, and not our DFT code's. The cells weren't relaxed again in our DFT code, which would usually change the energies only slightly."}, "notes": ["Charges from +1 to −1 were calculated, in a supercell of 60 atoms whose images lie 9.8 Å apart. There, at one mean-value k-point, away from Γ, VASP relaxed 14 defect structures with PBEsol, and then, with r²SCAN, the best at each charge that the defect held. A relaxation stops, often at its first step in the second functional, once it is predicted to gain under 4 meV more in the first or 8 meV in the second, and that gain is counted. One that runs out of steps may have up to 50 meV left. The size correction (after Kumagai and Oba) uses a static permittivity taken as 22 to over 200 by axis. In our DFT code's perturbation theory with r²SCAN a polar vibration is imaginary, at 74i cm⁻¹, so the crystal has no static permittivity of its own, and that vibration is taken as real and very soft.", "This Al has no valence electron left to give once the defect's charge is −1, so at +1 the further holes are on the host's atoms, some of which may have formed a new bond. Only the nearest neighbours are listed, so longer bonds may be left out. In such a compound of Ti, HSE06's gap may be too wide as well as too narrow, and the levels' depths err with it. The edges' error also passes into the formation energies of charged states, and of those with a shallow or localised carrier.", "The remaining notes are on the crystal's structure and ground state.", "The gap in r²SCAN is typically 20 to 30% too narrow, by our tests."], "caution": "Some of these results are doubtful; see the notes after them.", "structure": {"cell": {"a": 3.963, "b": 5.716, "c": 5.749}, "sites": [["Ba", "2a", 0, 0, 0], ["Ti", "2b", 0.5, 0, 0.4844], ["O", "2a", 0, 0, 0.5181], ["O", "4e", 0.5, 0.243, 0.2713]], "relaxed_in": "r²SCAN", "starting_structure": "a measured one from the Crystallography Open Database"}, "values": {"host_band_gap_eV": 3.75, "stable_charges": [1, -1], "further_charges_may_be_stable": true, "transition_levels": [{"charges": "+1/-1", "above_valence_band_eV": 0.83, "below_conduction_band_eV": 2.92}], "formation_energy_with_fermi_level_at_valence_band_top_eV": {"+1": 0.77, "-1": 2.43}, "formation_energy_with_fermi_level_in_mid_gap_eV": 0.55, "growth_for_these_energies": {"favours_the_defect": "most", "chemical_potentials_from_elements_at_0_K_eV": {"Al": -7.01, "Ti": -8.88}, "in_equilibrium_with": ["O₂ gas at 1000 K and 1 bar", "solid BaAl₂O₄ from the Materials Project", "solid Ba₂TiO₄ from the Materials Project"]}}, "ground_state": {"method": "r²SCAN", "program": "our DFT code", "energy_above_hull_meV_per_atom": 0, "magnetic_order": "none"}, "notes_on_the_results": {"notes": ["By its imaginary polar vibration the perfect crystal would distort at 0 K, and these numbers are for the undistorted form.", "Aligned by the mean electrostatic potential, HSE06's valence-band top lies 0.71 eV below r²SCAN's, and its conduction-band bottom 0.42 eV above r²SCAN's, whose gap is 2.62 eV with the supercell's settings. Unless it is said below, a deep level stays put while those edges move, so its depth changes by that edge's shift.", "The formation energies and levels are from single points in our DFT code with r²SCAN, at the same k-point, on the structures that VASP relaxed: the perfect cell's and the defect's at charges of +1, 0 and −1, and also as the trapped hole distorts it. The elements' energies are our DFT code's too, as the chemical potentials are. The structures, the spins, the orbitals that decide which states count, the changes in the larger supercell and the relaxation that follows a capture are VASP's. So are r²SCAN's own gap and band edges above.", "With r²SCAN, VASP also relaxed the states that are stable or nearly so in a larger supercell, of 130 atoms whose images lie 12.6 Å apart, and corrected them likewise. That changed their energies by +0.03 eV at +1, −0.02 eV at 0, −0.02 eV at 0 with the hole trapped and +0.08 eV at −1. The results include those changes, while the structures, the relaxation that follows a capture and any other state's energy are the first cell's. Counting from the valence-band top, the first cell alone gave (+1/−1) at 0.81 eV.", "The level (+1/−1) takes more than one electron at once, but there the charge 0 lies 0.03 eV higher with its hole self-trapped (and its self-interaction taken out), so near that a negative U isn't shown.", "At a charge of −1, it has 6 O at 1.93 to 2.11 Å, where Ti had 6 O at 1.85 to 2.21 Å. At a charge of +1, it has 6 O at 1.83 to 2.04 Å, where Ti had 6 O at 1.85 to 2.21 Å, and lies 0.5 Å off the site.", "The following capture's numbers are only for information, and aren't settled, since one of its two states is never stable. At a charge of 0 the defect can capture an electron from the conduction-band bottom, which frees 2.95 eV. The atoms then move, by 2.0 amu^½ Å in mass-weighted distance, and give 0.96 eV to phonons, so the emission peaks at 1.99 eV. Of that relaxation, 0.36 eV is the correction for the cell's size, mostly for the ions' polarisation beyond it. The motion and its forces are only those within the cell. By the forces that set off that motion, the phonons' mean energy is 54 meV, and so the Huang–Rhys factor is 18. That makes the band 0.54 eV wide at half its height in the cold, and 0.61 eV at 300 K. The two states' parabolas cross 1.0 eV up, which is the classical barrier to capture without light. Any error in HSE06's gap passes into these energies. This capture is at the level (0/−1), 0.80 eV above the valence-band top and 2.95 eV below the conduction-band bottom. That isn't among the levels above, since the state at a charge of 0 misses being stable by 0.03 eV where it comes nearest. In that state the hole traps itself. 68% of its orbital is on one O, with 10% on another O nearby. The first O's bond to Al, of 1.95 Å, shortens by 0.04 Å, its bond to Ti, of 2.04 Å, lengthens by 0.35 Å, and its 4 bonds to Ba, of 2.80 to 2.85 Å, lengthen by between 0.01 and 0.04 Å. The O moves 0.19 Å relative to those neighbours. Stiff modes rule the phonons' mean energy, so the Huang–Rhys factor is a lower bound. In our tests in GaN, this method's emission peaks were 0.15 to 0.9 eV too low.", "With the Fermi level at the valence-band top, the formation energy is 1.63 eV at a charge of 0. By these runs that charge is never stable.", "O₂ is taken as no richer than at 1000 K and 1 bar, and all else is at 0 K. With the Fermi level less than 1.32 eV below the conduction-band bottom its energy is below zero, so it would form until it had pushed the Fermi level back."]}, "run_times": {"this_property": ["Our DFT code, r²SCAN single point, 7 runs: from 5 s (5 atoms, 128 k-points) to 35 s (60 atoms, 1 k-point, spin-polarised) on 4 vCPUs, summing to 1.9 min.", "Our DFT code, HSE06 single point with band energies (5 atoms, 128 k-points, bands at 1 k-point): 14 s on 16 vCPUs (AMD EPYC).", "Our DFT code, r²SCAN single point with band energies, 2 runs (5 atoms, 250 k-points): 5 s (bands at 4 k-points) and 5 s (bands at 22 k-points) on 4 vCPUs (AMD EPYC).", "Our DFT code, r²SCAN DFPT Γ-point phonons, permittivity and Born charges with their ground state (5 atoms, 128 k-points, further k-points of its own for the field's response): 18 s on 4 vCPUs (AMD EPYC).", "pydefect, finite-size charge corrections, 23 runs: 2 to 3 s each on 4 vCPUs (AMD EPYC), summing to 64 s.", "Its runs, timed or not, include those on the perfect crystal, and any on an element, but not those behind its hull of competing phases."]}}